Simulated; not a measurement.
{"formula": "LaY3V4O16", "space_group": "C222", "property": "relaxed structure and formation energy", "method": {"name": "r²SCAN", "program": "dft", "known_error": "On oxides and halides in our tests, it missed measured formation enthalpies by 0.07 eV per atom and volumes by 1% on average. Its competing phases and elements may have used any of our builds. Put on one zero, their energies agreed within 0.13 meV per atom in nine of ten, but about one magnetic run in fifty ended in another state."}, "notes": ["A learned potential took the relaxation's first steps, and DFT finished it. No distortion of lower symmetry was looked for, except any that an order of spins or orbitals brings, so the crystal may be unstable against one.", "The hull is built from a list of measured and predicted phases of these elements, in the same method. Most of those were relaxed by a learned potential and then loosely by DFT, which in a few left the potential's cell as it was.", "In our tests the cohesive energies of 22 transition metals missed by 0.4 eV per atom on average, and a compound carries its elements' errors in proportion.", "A label such as Y1 counts that element's sites, in the structure's order.", "Our list of phases has no other structure of this formula, so none was compared.", "In our tests on thirteen oxides of pentavalent V, the gap in r²SCAN was from 13% narrower than the measured one to 30% wider, and more often wider."], "caution": "Some of these results are doubtful; see the notes after them.", "structure": {"cell": {"a": 6.353, "b": 10.169, "c": 10.232}, "sites": [["La", "2a", 0, 0, 0], ["Y", "2c", 0.5, 0, 0.5], ["Y", "4k", 0.25, 0.25, 0.2549], ["V", "2b", 0, 0.5, 0], ["V", "2d", 0, 0, 0.5], ["V", "4k", 0.25, 0.25, 0.7403], ["O", "8l", 0.0745, 0.1621, 0.831], ["O", "8l", 0.0768, 0.3428, 0.6518], ["O", "8l", 0.1656, 0.4064, 0.0931], ["O", "8l", 0.1719, 0.0914, 0.4089]], "relaxed_in": "r²SCAN", "before_relaxation": {"source": "a guess, made by putting other elements into another crystal's structure, and relaxing or resizing it with learned potentials", "space_group": "C222", "cell": {"a": 6.359, "b": 10.209, "c": 10.216}, "sites": [["La", "2a", 0, 0, 0], ["Y", "2c", 0.5, 0, 0.5], ["Y", "4k", 0.25, 0.25, 0.2548], ["V", "2b", 0, 0.5, 0], ["V", "2d", 0, 0, 0.5], ["V", "4k", 0.25, 0.25, 0.7398], ["O", "8l", 0.0738, 0.1615, 0.8308], ["O", "8l", 0.0753, 0.3424, 0.6507], ["O", "8l", 0.1669, 0.4062, 0.0934], ["O", "8l", 0.1731, 0.0913, 0.4083]]}}, "values": {"formation_energy_eV_per_atom": -3.283, "energy_above_hull_meV_per_atom": 9, "cohesive_energy_eV_per_atom": 6.63, "band_gap_eV": 3.36, "density_g_per_cm3": 4.35, "volume_Å3_per_atom": 13.77, "magnetic_order": "none", "dimensions_of_bonding": 3, "is_polar": false, "nearest_neighbours_Å": {"V–O": 1.7, "Y–O": 2.28, "La–O": 2.44}, "neighbours": {"La": "8 O (4 at 2.44 and 4 at 2.52 Å)", "Y1 and Y2": "8 O at 2.28 to 2.47 Å", "V1, V2 and V3": "4 O at 1.70 to 1.71 Å [VO₄ tetrahedron, angles 99 to 116°]", "O1 and O3": "1 V at 1.70 to 1.71 Å, 1 Y at 2.36 to 2.41 Å and 1 La at 2.44 to 2.52 Å", "O2 and O4": "1 V at 1.71 Å and 2 Y at 2.28 to 2.47 Å"}, "shortest_distances_of_other_pairs_Å": {"La–V": 3.18, "Y–V": 3.18, "V–V": 3.88, "Y–Y": 3.91, "La–Y": 3.97}, "lowest_mixture_of_other_formulas": [{"formula": "YVO4", "space_group": "I4_1/amd", "share_of_atoms": 0.75, "formation_energy_eV_per_atom": -3.294, "structure_is_from": "the Materials Project"}, {"formula": "LaVO4", "space_group": "I4_1/amd", "share_of_atoms": 0.25, "formation_energy_eV_per_atom": -3.287, "structure_is_from": "the Materials Project"}], "energy_above_that_mixture_meV_per_atom": 9}, "notes_on_the_results": {"notes": ["Through its 8 O, La shares edges with 4 Y and 2 V, and corners with 4 V. Through its 8 O, Y1 shares edges with 4 Y and 2 V, and corners with 4 V. Through its 8 O, Y2 shares edges with 2 La, 2 Y and 2 V, and corners with 4 V. Through its 4 O, V1 shares edges with 2 La, and corners with 4 Y. Through its 4 O, V2 shares edges with 2 Y, and corners with 4 Y. Through its 4 O, V3 shares edges with 2 Y, and corners with 2 La and 2 Y.", "The formation energy is relative to double hcp La, hcp Y (ferromagnetic in r²SCAN, unlike the real metal; the moments lower that metal by about 40 meV per Y atom), bcc V and O₂ molecules.", "The LaVO₄ in the mixture lies 10 meV per atom below a measured form, which is in space group P2_1/c (COD 2300278).", "The relaxed crystal is itself among the listed phases, one built by analogy with a form of GdY₃V₄O₁₆.", "No moments survive from a start with parallel spins.", "Whether the band gap is direct is left open, since the calculated cell is nearly 2 copies of a smaller one, whose bands it folds together."]}, "run_times": {"relaxation_and_ground_state": ["The learned potential PET-OMat, first guess at the structure, which DFT may not use (24 atoms): 8 s on 4 vCPUs (Intel Xeon).", "r²SCAN single point (24 atoms, 32 k-points, spin-polarised): 23 s on 4 vCPUs (AMD EPYC).", "r²SCAN single point (24 atoms, 120 k-points): 12 s on 16 vCPUs (AMD EPYC).", "r²SCAN relaxation (24 atoms, 32 k-points, 6 steps): 14 s on 16 vCPUs (AMD EPYC).", "r²SCAN single point with band energies (24 atoms, 32 k-points, bands at 56 k-points): 18 s on 16 vCPUs (AMD EPYC).", "r²SCAN single point with band energies (24 atoms, 32 k-points, bands at 4 k-points): 22 s on 4 vCPUs (AMD EPYC).", "Together these used 15 vCPU-minutes."]}}